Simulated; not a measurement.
{"step": "Al(CH3)3* → Al(CH3)2* + CH3*", "covered_by": "Cl*, 12 in the cell, or 8.2 a nm²", "face": "θ-CuAl₂(001)", "about": "Part of a network of reactions for the thermal atomic layer deposition of CuAl2 on itself. The slab was cut from the crystal at rev-vdW-DF2's lattice (a = 6.044, c = 4.870 Å), and is 7.1 Å thick, with its lowest 55% of atoms held and Al outermost. In rev-vdW-DF2 it had the lowest surface energy of 29 endings of 9 low-index faces that aren't polar, each in its smallest cell, at chemical potentials midway between those of the film's equilibria with its two neighbouring solids. In rev-vdW-DF2's tests of this slab with Cl, CO and an adatom, a finer k-mesh than the energies' moved an energy of adsorption by up to 0.07 eV (5.8%), a wider cell (where the site was the same) by 0.02 eV (1.8%), and more held layers by 0.10 eV (8.0%), where the percentages are of those energies' mean size. The film is taken to be this form of the crystal, though it may grow in another, or be amorphous.", "method": "Plane-wave PAW DFT in our DFT code. rev-vdW-DF2 made the structures and vibrations, from starts that learned potentials proposed, and r²SCAN+rVV10, optB88-vdW and RPBE are single points on those structures. optB88-vdW is close kin to rev-vdW-DF2, so their agreement shows little. RPBE has no dispersion, so it binds large fragments too weakly, to the slab and to each other. A star marks what is adsorbed. Energies are electronic, with no zero-point energy unless they say so. PET-MAD ran with D3 dispersion. The slab is Al64Cu24, with its lowest 48 atoms held, in a cell of 1.46 nm² by 27.5 Å, with a dipole correction. Its k-mesh is 3×3 for structures and 3×3 for energies, which are extrapolated from a Gaussian smearing of 0.2 eV. Each energy had a search for lower electronic states. rev-vdW-DF2's also tested for a magnet, and the other methods have spin only where it found one. In a bond or a structure the slab's atoms are marked (s) and the layer's (l), and z is from the slab's highest atom under the layer alone. Atoms count as bonded within 1.22 times the sum of their covalent radii plus 0.1 Å, and hollows of different stacking aren't told apart. Wavenumbers are with the slab held still, so by the reduced mass the stretch of a bond to one of its atoms is too low, by up to about half where that atom is much the lighter. The layer is held still too, so the stretch of a heavy atom's bond to one of its light atoms can be several times too low. The layer's copies are spectators, and whatever the equation names is added to them. Every structure has that same count, which stay whole on the slab but are arranged anew, and its energy is taken against the layer alone, as its own search arranged it, which needn't be the lowest way. What is added can squeeze the spectators into the rest of a small cell, which can cost more than on a wide face at this coverage. Only a metal atom that is added, bare or in a complex, may bond to spectators, and not if one of its ligands is their like. Any other bond to one counts as another species, and so as another step. Whether such a layer would form, or last at a process's temperature, isn't tested here. Each reactant and product is at its lowest found, in a cell of its own with the whole layer. But Al(CH3)3* was sought by landing the free molecule, so a lower form may lie behind a barrier. A path may pass through such a form, and the values still count from the given one.", "the_layer_alone_in_rev-vdW-DF2": {"copies_by_their_bonds": {"Cl to 2 Al": 8, "Cl to 1 Al": 4}, "it_rebuilds_the_face": "It moves atoms of the slab by up to about 0.8 Å."}, "search": "The learned potential PET-MAD began 18 scans and 40 guesses with the bonds half made, tried tops in 80 further arrangements of the spectators, and refined the lowest. DFT tried 2 of its lowest paths, and a lower one may exist. Moves between sites, of the spectators too, are taken to be faster than the step.", "known_errors": ["Against 15 barriers of small molecules on Ru, Rh, Ir and NiAl, derived from measurements (three are those of functionals that match molecular beams, one of them RPBE), the mean absolute error was 0.41 eV (46% of the mean size) in rev-vdW-DF2, 0.50 (55%) in r²SCAN+rVV10, 0.35 (39%) in optB88-vdW and 0.16 (18%) in RPBE. On average rev-vdW-DF2 put the 7 from the gas 0.56 eV (77%) too low, the 5 splittings on the surface 0.29 eV (31%) too low and the 3 recombinations 0.28 eV (22%) too high. In rev-vdW-DF2, 29 differences between them of over 0.2 eV (0.87 on average) were 58% off, and 86% had the right sign. So rev-vdW-DF2 missed our pass mark (0.2 eV and 25%, with differences under 50% off and 85% right in sign). RPBE met it. Trends between faces are barely tested. No measured case had a halogen, a precursor or a large ligand, or was on Mo or a silicide.", "In all 26 whole reactions that were checked against tabulated enthalpies (of metal halides, carbonyls and RuO₄), all four methods put the way from the gaseous precursor to the film too far uphill, by a mean 1.6 to 1.9 eV a molecule (47% to 57% of the mean size). Their spread doesn't show this error, and how it's shared among the steps is unknown.", "That check is of clean faces. Among spectators only two values were checked, water's binding among O on Ru and CO's barrier to burning among O on Rh (with 0.44 of a layer, against the measured 0.5), and the mean absolute error was 0.18 eV (20% of the mean size) in rev-vdW-DF2, 0.33 (37%) in r²SCAN+rVV10, 0.18 (21%) in optB88-vdW and 0.27 (30%) in RPBE. These are too few for a pass.", "A lower arrangement may exist. A fragment that is no step's reactant has seldom had such a start.", "Of 161 random states and tops on covered faces, a search twice as long from another seed found one lower by over 0.1 eV for 29 (18%), by 1.12 eV at most, and only a higher one for 25. It found one for 1 of the 2 that had none.", "In 14 random cases with no spin in the narrower cells, VASP's r²SCAN+rVV10 gave the saddles' heights over their two ends within 0.008 eV of this program's on average (1.0% of their mean size), and 0.04 eV at worst."], "outcome": "The top is a saddle that was converged on DFT's forces, with a negative curvature along its mode. DFT relaxations from its two sides gave the structures before and after it. Those could stop at 0.05 eV/Å, so either may be a shelf and no true minimum.", "top_above_the_reactants_eV": {"covered": {"rev-vdW-DF2": 0.67, "r²SCAN+rVV10": 0.79, "optB88-vdW": 0.69, "RPBE": 0.88, "range": "0.21 eV, 28% of their mean size (0.12 eV without RPBE)"}, "clean": {"rev-vdW-DF2": 0.16, "r²SCAN+rVV10": 0.1, "optB88-vdW": 0.23, "RPBE": 0.29}}, "top_above_the_free_molecule_eV": {"covered": {"rev-vdW-DF2": 0.01, "r²SCAN+rVV10": 0.09, "optB88-vdW": -0.17, "RPBE": 1.41, "range": "1.58 eV, 376% of their mean size (0.26 eV without RPBE)", "signs": "differ"}, "clean": {"rev-vdW-DF2": -0.82, "r²SCAN+rVV10": -1.03, "optB88-vdW": -0.8, "RPBE": 0.08}}, "rise_of_the_top_from_the_clean_face_eV": {"rev-vdW-DF2": 0.83, "r²SCAN+rVV10": 1.13, "optB88-vdW": 0.63, "RPBE": 1.32, "range": "0.69 eV, 71% of their mean size (0.50 eV without RPBE)", "signs": "agree"}, "rates": {"about": "By transition-state theory, at kT/h over the highest in free energy of the top and the two sides, with no tunnelling, diffusion or count of equivalent paths. Where two fragments meet, a constant is per site, and is to be multiplied by both coverages. The adsorbate's atoms vibrate harmonically on a rigid slab, with imaginary modes and those under 50 cm⁻¹ raised to that, which understates the entropy of what is loosely bound. They leave out the layer's own vibrations and the entropy of its arrangements. The products apart have no energy here, so no rise to them is counted.", "°C": [200, 300, 400], "forward": {"rev-vdW-DF2_zero_point_change_to_the_top_eV": -0.03, "rev-vdW-DF2_prefactor_over_the_top_at_300_°C_per_s": "2.3e+13", "log10_rate_constant_per_s": {"rev-vdW-DF2": [6.5, 7.7, 8.6], "r²SCAN+rVV10": [5.2, 6.6, 7.7], "optB88-vdW": [6.3, 7.6, 8.5], "RPBE": [4.3, 5.9, 7.0], "range": [2.2, 1.8, 1.6], "range_without_RPBE": [1.3, 1.1, 0.9]}}, "from_the_gas": {"about": "Of an ideal gas that is trapped at every collision, and then either leaves or takes this step, on 15 sites a nm². It assumes a free way to where the path begins, which may be a ready hole in the layer, so the real chance may be orders of magnitude lower.", "collisions_per_site_and_s_at_10_Pa": [9500.0, 8600.0, 8000.0], "log10_chance_per_collision_if_the_way_in_is_free": {"rev-vdW-DF2": [-6.1, -5.9, -5.7], "r²SCAN+rVV10": [-7.1, -6.6, -6.3], "optB88-vdW": [-4.3, -4.4, -4.4], "RPBE": [-21.0, -18.2, -16.2], "range": [16.7, 13.8, 11.8], "range_without_RPBE": [2.8, 2.2, 1.9]}}}, "in_rev-vdW-DF2": {"apart": {"Al(CH3)3*": "C to 1 Al; Al to a spectator's Cl"}, "along_the_path": {"before": {"eV_against_the_top_on_the_structures_mesh": -0.39, "parting_Al1–C2_Å": 2.27, "bonded": "C to 1 Al; Al to a spectator's Cl"}, "top": {"eV_against_the_top_on_the_structures_mesh": 0.0, "parting_Al1–C2_Å": 3.45, "bonded": "C to 1 Al; Al to a spectator's Cl"}, "after": {"eV_against_the_top_on_the_structures_mesh": -0.71, "parting_Al1–C2_Å": 4.8, "bonded": "C to 1 Al; Al to a spectator's Cl (×2)"}}, "at_the_top": {"bonds_to_the_slab_Å": {"C2–Al(s)": [2.03]}, "own_bonds_Å": {"Al1–C6": 1.93, "Al1–C10": 1.94}, "bader_charge_e": 0.17, "bader_charges_e": {"Al1": 2.24, "C2": -0.66, "C6": -0.78, "C10": -0.75}, "work_function_eV": {"the_layer_alone": 5.41, "with_it": 4.54}, "wavenumbers_cm-1": "54i 15i 45 54 62 122 131 134 171 268 283 294 427 570 585 623 652 671 684 716 735 1125 1186 1192 1384 1386 1391 1395 1396 1400 2903 2927 2940 2998 3010 3017 3021 3032 3073", "to_the_nearest_spectators_Å": ["Al1–Cl(l) 2.20", "H3–Cl(l) 2.55", "H3–Cl(l) 2.76"], "structure_Å": "Al1 0.00 0.00 3.63; C2 -1.11 -2.83 2.00; H3 -1.07 -3.83 2.43; H4 -0.14 -2.34 2.19; H5 -1.93 -2.28 2.49; C6 1.88 0.02 3.20; H7 2.10 -0.67 2.37; H8 2.52 -0.26 4.04; H9 2.17 1.03 2.87; C10 -1.03 -0.07 5.27; H11 -2.10 -0.26 5.08; H12 -0.95 0.88 5.81; H13 -0.66 -0.86 5.94; Al(s) -1.46 -2.92 0.00; Cl(l) -1.32 0.28 1.89; Cl(l) -2.24 -5.92 1.56; Cl(l) 1.11 -5.34 1.66"}}, "notes": ["Al(CH3)3* is bound differently on the clean face (Al to 2 Al; C to 1 Al), so the two faces' values are of unlike states.", "The two faces' tops are bound in unlike ways, so their difference includes a change of path.", "In RPBE the reactant lies above the free molecule at this structure, so barriers and rates from that state mean little there."], "doubts": ["The barrier to getting through the layer from the gas has no estimate here, and may be what limits this step."], "notes_on_the_results": {"doubts": ["Al(CH3)3*, with the layer, moves an atom of the slab by about 0.97 Å, so it doesn't simply lie on the face as that was cut.", "The top, with the layer, moves an atom of the slab by about 1.02 Å, so it doesn't simply lie on the face as that was cut."]}, "run_times": ["a search for a fragment's layers with the learned potential PET-MAD (108 atoms): 1,717 s on 16 vCPUs (AMD EPYC).", "anneals by molecular dynamics, and relaxations with a learned potential, and not DFT (100 atoms): 121 s on one shared H100.", "relaxations with a learned potential, and not DFT (100 atoms): 1 s on one shared H100.", "rev-vdW-DF2 relaxation of a slab in our DFT code, 5 runs (100 atoms): 139 to 292 s each on 16 vCPUs (AMD EPYC).", "rev-vdW-DF2 single point on a slab in our DFT code, with a search for lower electronic states, 4 runs (100 to 113 atoms): 59 to 319 s each on 16 vCPUs (AMD EPYC, Intel Xeon).", "a search for a fragment's poses with the learned potential PET-MAD (101 atoms): 683 s on 16 vCPUs (AMD EPYC).", "a search for a step's saddles with the learned potential PET-MAD, 2 runs (101 to 113 atoms): 573 to 3,086 s each on 16 vCPUs (AMD EPYC, Intel Xeon).", "a search for a fragment's poses among spectators with the learned potential PET-MAD (113 atoms): 1,351 s on 16 vCPUs (AMD EPYC).", "rev-vdW-DF2 search for a saddle and its ends in our DFT code, with the learned potential PET-MAD choosing the steps (113 atoms): 1,864 s on 16 vCPUs (AMD EPYC).", "r²SCAN+rVV10 single point on a slab in our DFT code, with a search for lower electronic states, 2 runs (100 to 113 atoms): 161 to 609 s each on 16 vCPUs (AMD EPYC, Intel Xeon).", "optB88-vdW single point on a slab in our DFT code, with a search for lower electronic states, 2 runs (100 to 113 atoms): 51 to 265 s each on 16 vCPUs (AMD EPYC, Intel Xeon).", "RPBE single point on a slab in our DFT code, with a search for lower electronic states, 2 runs (100 to 113 atoms): 47 to 50 s each on 16 vCPUs (AMD EPYC).", "rev-vdW-DF2 force constants of an adsorbate by finite differences in our DFT code, 3 runs (113 atoms): 858 to 3,446 s each on 16 vCPUs (AMD EPYC, Intel Xeon)."]}